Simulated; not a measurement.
{"formula": "Ca3AuSb2", "space_group": "Pnma", "property": "Mössbauer parameters", "of": {"nucleus": "197Au"}, "method": {"name": "r²SCAN+rVV10", "program": "dft", "known_error": "Those of linear gold(I) were 11 to 38% too small, and those of square-planar gold(III) up to 1.9 mm/s off, most of all where the measured one is near zero. These runs use the DFT code's usual PAW data, as the ground state did."}, "notes": ["The hyperfine field rests on the calculated magnetic order, leaves out its orbital and dipolar parts, which can be as large, and isn't given as a value. It has hardly been tested at this nucleus, and may be several times off.", "Spin–orbit coupling is left out, which can move the gradients at and beside Au and Sb. In our tests it moved some heavy elements' by next to nothing, and Bi's in Bi₂Se₃ by over half.", "The gradients are those of the magnetic state, whose order, uneven filling of the orbitals or slight distortion can give a site a gradient or an asymmetry that the structure's symmetry forbids.", "The line was fitted to shifts from −1.47 to +2.45 mm/s, so one outside that range may be further off."], "caution": "The crystal's structure or ground state is in some doubt; see the notes after the results.", "structure": {"cell": {"a": 12.209, "b": 4.559, "c": 12.196}, "sites": [["Ca", "4c", 0.0558, 0.25, 0.1236], ["Ca", "4c", 0.221, 0.25, 0.7963], ["Ca", "4c", 0.374, 0.25, 0.0528], ["Au", "4c", 0.1309, 0.25, 0.3635], ["Sb", "4c", 0.3136, 0.25, 0.4983], ["Sb", "4c", 0.4905, 0.25, 0.8126]], "relaxed_in": "r²SCAN+rVV10", "starting_structure": "a calculated one from the Alexandria database"}, "values": {"sites": {"Au": {"isomer_shift_mm_per_s": null, "quadrupole_splitting_mm_per_s": 2.87, "Vzz_1e21_V_per_m2": 27.0, "asymmetry": 0.05, "Vzz_axis": "at 86° to its shortest bond (to Sb)", "contact_hyperfine_field_T": null}}}, "ground_state": {"method": "r²SCAN+rVV10", "program": "dft", "energy_above_hull_meV_per_atom": 70, "magnetic_order": "ferromagnetic", "kind_of_order_is_decided_in_this_method": false}, "notes_on_the_results": {"notes": ["The parameters are for atoms at rest. Velocities are for the γ ray of 77.3 keV. The splitting has the sign of eQVzz, for the ground level's tabulated quadrupole moment Q of +547 mb (Stone, IAEA, INDC(NDS)-0833, 2021).", "At Au the isomer shift comes out as +3.25 mm/s.", "At Au the calculation gives a contact hyperfine field of +34.2 T, counted as positive along the crystal's net spin moment.", "By Löwdin's projections in the DFT code, Au's d orbitals hold 9.67 electrons, and dxy + dx²−y² − (dxz + dyz)/2 − dz² is −0.02, with z along the axis of Vzz. These counts move charge from anions to cations, so they compare only between sites with like neighbours, and to about 0.03 electron. A positive imbalance makes Vzz more positive, but uneven p orbitals, which aren't counted, often outweigh it.", "The isomer shift is against a source in Pt, from the density at the nucleus by a straight line that is fitted to the measured shifts of 12 sites. It misses those by nearly a fifth of their range, so the shift isn't given as a value.", "The remaining notes are on the crystal's structure and ground state.", "The magnetic order is undecided, since a rougher run with opposed spins, which are slight within the atomic spheres, ended near or below parallel spins and wasn't followed up. DFT often gives a metal weak moments that the real one lacks, so this one's may not be real."]}, "run_times": {"this_property": ["r²SCAN+rVV10 single point with electric field gradients (24 atoms, 288 k-points, spin-polarised): 3.1 min on 16 vCPUs (Intel Xeon).", "r²SCAN+rVV10 single point with electric field gradients on a coarser k-mesh as a check (24 atoms, 126 k-points, spin-polarised): 3.6 min on 16 vCPUs (Intel Xeon).", "r²SCAN+rVV10 single point (24 atoms, 126 k-points, spin-polarised): 3.6 min on 16 vCPUs (Intel Xeon).", "Together these used 2.8 vCPU-hours."]}}